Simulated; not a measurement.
{"formula": "LiBaTl4", "space_group": "Cmcm", "property": "orbital make-up of the electronic states", "method": {"name": "r²SCAN, with Löwdin's projections of the states", "program": "our DFT code", "known_error": "In our tests on 61 crystals, our DFT code and VASP agreed within 0.05 eV on a centre and 1 point on a share nine times in ten, but another choice of orbitals often changes a share by 10 to 60% of itself, and typically moves a centre by 0.1 eV, or by 0.3 for an early metal's d and 0.7 for a metal's p."}, "notes": ["Our DFT code projects the states on free atoms' orbitals, made orthogonal by Löwdin's method, and our own script averages over energy, so counts and shares are approximate.", "A shell's centre is the mean energy of the middle 80% of its filled states, over all its element's atoms, and its marks are the means around their 10% and 90% points. Its count includes its share of the bonds, so a formally empty shell has one too.", "Energies are from the Fermi level, and states are counted down to −17 eV. A shell may have gaps between its marks, so its centre is a mean and needn't be a level. Weight in a distant band can pull a mark far out, and the centre too.", "Densities of states are of both spins, and are converged to about 5%, except beside narrow peaks and in dips. Those at the Fermi level are averaged over about 0.1 eV, so beside a steep edge they take in its tail.", "The rest of the states lies in shells that aren't named, such as most elements' outer s, or in no orbital, as between the atoms. Most metals' empty p shells aren't projected on, so their neighbours' counts and shares take in part of that weight.", "The empty d shell of Ba is projected on for the shares, and not for the counts.", "The d shell of Ba is wide enough to take in part of the neighbours' states, so its weight at the Fermi level can be too high.", "These states are calculated without spin–orbit coupling, which would split Ba 5p and Tl 6p."], "structure": {"cell": {"a": 4.843, "b": 18.396, "c": 7.777}, "sites": [["Li", "4c", 0, 0.2703, 0.25], ["Ba", "4c", 0, 0.6181, 0.25], ["Tl", "4a", 0, 0, 0], ["Tl", "4c", 0, 0.4237, 0.25], ["Tl", "8f", 0, 0.1847, 0.5538]], "relaxed_in": "r²SCAN", "starting_structure": "a calculated one from the Alexandria database"}, "values": {"filled_shells": {"Ba 5p": {"electrons_per_atom": 5.9, "centre_eV": -14.07, "lower_mark_eV": -14.1, "upper_mark_eV": -13.5}, "Tl 6s": {"electrons_per_atom": 1.5, "centre_eV": -6.09, "lower_mark_eV": -8.4, "upper_mark_eV": -3.4}, "Tl 6p": {"electrons_per_atom": 2.0, "centre_eV": -2.11, "lower_mark_eV": -7.7, "upper_mark_eV": -0.3}}, "states_at_the_fermi_level_per_eV_per_atom": 0.45, "mean_states_per_eV_per_atom_in_ranges_from_the_fermi_level": {"−1.5 to 0 eV": 0.6, "−0.3 to 0 eV": 0.49, "0 to 0.3 eV": 0.45, "0 to 1.5 eV": 0.42}, "shares_at_the_fermi_level_percent": {"Tl 6p": 66, "Ba 5d": 21, "Tl 6s": 9, "the rest": 4}, "states_at_the_fermi_level_per_eV_per_atom_of_its_element": {"Ba 5d": 0.55, "Tl 6s": 0.062, "Tl 6p": 0.44}}, "ground_state": {"method": "r²SCAN", "program": "our DFT code", "energy_above_hull_meV_per_atom": 20, "magnetic_order": "none"}, "notes_on_the_results": {"notes": ["Within 1.5 eV of the Fermi level the density of states, per eV and atom and averaged over about 0.1 eV, is highest (0.85) at −0.80 eV. It stays above half of that from −1.58 to +0.08 eV, which reaches beyond those 1.5 eV. Within 1.5 eV of the Fermi level it is lowest (0.34) at +0.50 eV."]}, "run_times": {"this_property": ["Our DFT code, r²SCAN single point with density of states, 2 runs (12 atoms, 320 k-points, 1,764-point k-mesh for the density of states): 77 to 95 s each on 16 vCPUs (Intel Xeon).", "Of these, the runs added for the analysis of the shells (methods run: r²SCAN) used 25 vCPU-minutes.", "Of these, the runs added for the analysis of the Fermi level (methods run: r²SCAN) used 21 vCPU-minutes.", "A calculation may also rest on runs that weren't added for it."]}}